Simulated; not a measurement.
{"formula": "AgBeAsO4", "space_group": "I-4", "property": "effective masses", "method": {"name": "r²SCAN without spin–orbit coupling or phonons, as the bare bands' conductivity masses, averaged over each edge's carriers at 300 K", "program": "The DFT code and BoltzTraP2 26.3.1", "known_error": "We have no test on bands as narrow as its holes', whose masses depend strongly on the functional, and whose real carriers often hop as small polarons, while in our tests the electrons' masses of 12 semiconductors were 8% off HSE06's."}, "notes": ["A carrier's mass is the harmonic mean over directions.", "The distance to the next band is the least at one k-point, among the states within 0.1 eV of the edge.", "Coordinates of k are in the reciprocal axes of the conventional cell.", "The remaining notes are on the crystal's structure and ground state.", "r²SCAN puts Cu's and Ag's filled d levels too high, so such a compound's gap is typically 0.8 to 1.5 eV too narrow, and can close."], "caution": "The crystal's structure or ground state is in some doubt; see the notes after the results.", "values": {"electron_mass_mₑ": 0.41, "electron_masses_by_direction_mₑ": {"in the ab plane": 0.41, "along c": 0.43}, "electron_density_of_states_mass_mₑ": 0.41, "effective_density_of_conduction_states_at_300_K_per_cm3": 6.5e+18, "conduction_bottom_at": "Γ", "distance_to_the_next_conduction_band_eV": 4.42, "hole_mass_mₑ": 3.3, "hole_masses_by_direction_mₑ": {"in the ab plane": 2.4, "along c": 16}, "hole_density_of_states_mass_mₑ": 13, "effective_density_of_valence_states_at_300_K_per_cm3": 1.2e+21, "valence_top_at": "near k = (0.09, 0.6, 0.02)", "distance_to_the_next_valence_band_eV": 0.64}, "structure": {"cell": {"a": 4.922, "c": 7.247}, "sites": [["Ag", "2a", 0, 0, 0], ["Be", "2c", 0, 0.5, 0.25], ["As", "2b", 0, 0, 0.5], ["O", "8g", 0.1312, 0.2517, 0.3694]], "relaxed_in": "r²SCAN", "starting_structure": "a calculated one from the Alexandria database"}, "ground_state": {"method": "r²SCAN", "program": "dft", "energy_above_hull_meV_per_atom": 11, "magnetic_order": "none"}, "notes_on_the_results": {"notes": ["The remaining notes are on the crystal's structure and ground state.", "The crystal lies 11 meV per atom above another structure of this formula, one built by analogy with a form of TlBeAsO₄, in space group Pna2_1."]}, "run_times": {"this_property": ["r²SCAN single point with band energies, 7 runs (7 atoms, 5×5×5 k-mesh): from 6 s (bands at 1 k-point) to 25 s (bands at 320 k-points) on 4 vCPUs (AMD EPYC), summing to 96 s.", "BoltzTraP2, band interpolation and Boltzmann transport (7 atoms, 2 bands, 512 irreducible k-points): 34 s on 4 vCPUs (AMD EPYC).", "Together these used 8.7 vCPU-minutes."]}}